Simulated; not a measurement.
{"formula": "ZrCoSb", "space_group": "F-43m", "property": "sound speeds, the Debye temperature, and rough estimates of the thermal conductivity", "method": {"name": "Christoffel's equation for sound, starting from the crystal as relaxed in MS2", "program": "VASP 6.6.1", "run_in": "MS2", "by_quantity": ["Debye temperature, longitudinal speed of sound, transverse speed of sound: MS2, from the elastic constants"], "in_general": "The elastic constants, from strained cells in the ground state's own method, give the speeds and the Debye temperature. Cahill's model gives the conductivity of a glass, and Slack's formula a rough one for the crystal, with no scattering calculated and the anharmonicity guessed from Poisson's ratio. In our test on 51 measured crystals, with r²SCAN's elastic constants, Slack's was typically off by a factor of 2.6, either way. The ground state's own program gives the stresses. Our own scripts fit the elastic constants to them, and apply the published formulas."}, "structure": {"cell": {"a": 6.04}, "sites": [["Zr", "4a", 0, 0, 0], ["Co", "4c", 0.25, 0.25, 0.25], ["Sb", "4b", 0.5, 0.5, 0.5]], "relaxed_in": "MS2", "starting_structure": "a calculated one from the Open Quantum Materials Database"}, "values": {"longitudinal_sound_speed_of_a_polycrystal_in_km/s": 5.68, "shear_sound_speed_of_a_polycrystal_in_km/s": 3.27, "Debye_mean_of_the_sound_speeds_in_km/s": 3.62, "highest_sound_speed_in_any_direction_in_km/s": 6.01, "lowest_sound_speed_in_any_direction_in_km/s": 3.02, "acoustic_impedance_of_a_polycrystal_in_MRayl": 46.5, "Debye_temperature_from_the_elastic_constants_in_K": 409, "least_lattice_thermal_conductivity_at_300_K_by_Cahill's_model_in_W/(m_K)": 0.87, "lattice_thermal_conductivity_at_300_K_by_Slack's_formula_in_W/(m_K)": 36.9}, "notes_on_the_results": {"notes": ["Sound, from the elastic constants by VASP's MS2: in a polycrystal 5.68 km/s lengthwise and 3.27 in shear, from a bulk modulus of 147 GPa, a shear modulus of 87.8 GPa and a density of 8.20 g/cm³. Its acoustic impedance is 46.5 MRayl.", "The three waves' speeds in km/s are 6.01, 3.02 and 3.02 along a. Over all directions they range from 3.02 to 6.01.", "Debye temperature: 409 K, from a mean speed of 3.62 km/s, which is over the single crystal's directions and weights the slowest waves most.", "Cahill's model gives 0.87 W/(m K) at 300 K for the conductivity that its lattice would have as a glass, which is roughly the least that it could have.", "Slack's formula gives 37 W/(m K) at 300 K, for 3 atoms in the primitive cell and a Grüneisen parameter of 1.51, which is only guessed from Poisson's ratio, 0.25. No scattering of phonons was calculated."]}, "run_times": {"this_calculation": ["The learned potential PET-OMat, finite-difference Hessian to precondition DFT's relaxation, 2 runs (3 atoms): 8 s each on 4 vCPUs (Intel Xeon).", "VASP, MS2 relaxation in a fixed cell for the elastic constants, 2 runs (3 atoms, 7×7×7 k-mesh, 2 steps): 2.6 to 2.8 min each on 16 vCPUs (AMD EPYC).", "Together these used 87 vCPU-minutes."]}}